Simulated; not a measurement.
{"formula": "CaTi2O5", "space_group": "C2", "property": "Seebeck coefficient against doping and temperature", "of": {"carriers": "electrons"}, "method": {"name": "Boltzmann equation at a constant relaxation time, on r²SCAN's bands with spin–orbit coupling", "program": "The DFT code and BoltzTraP2 26.3.1", "known_error": "In our only tests with gaps over 1 eV in r²SCAN, on three oxides and TiCoSb, whose gaps reach 2.2 eV, it fell short of all 14 measured coefficients, typically by a third. Our checks add no k-points between the lines that a note describes, so a value can occasionally be off by several times what they show, above all where many bands cross near an edge, as in a supercell."}, "notes": ["Each mass is that of one parabolic band with as many electrons and the same conductivity or Seebeck coefficient.", "The values without an axis are for grains of all orientations side by side. In so low a symmetry the axes are the conductivity's principal ones, which are found anew at each doping and temperature.", "While one sign of carrier conducts, the coefficient depends on how the relaxation time changes with energy, and not on its length. The second set of values has scattering in proportion to the density of states, which in doped crystals missed measurements by more, nearly always falling short, and sometimes had the wrong sign.", "The highest power factor is sought among the dopings of 10¹⁷ to 10²¹ per cm³ that give the coefficient the carriers' own sign, and leave the Fermi level within 0.5 eV of the gap.", "Doping only moves the Fermi level in the static crystal's bands, which is crude at 10²¹ per cm³. Phonon drag and polarons are left out, and whether the crystal can be so doped or so heated isn't calculated.", "The remaining notes are on the crystal's structure and ground state.", "The gap in r²SCAN is typically 20 to 30% too narrow, by our tests."], "structure": {"cell": {"a": 16.836, "b": 3.795, "c": 9.074, "beta": 100.66}, "sites": [["Ca", "2a", 0, 0, 0], ["Ca", "4c", 0.1613, 0.9964, 0.5229], ["Ti", "4c", 0.0404, 0.5142, 0.7061], ["Ti", "4c", 0.1551, 0.494, 0.1916], ["Ti", "4c", 0.2075, 0.4923, 0.8706], ["O", "2b", 0, 0.494, 0.5], ["O", "4c", 0.0448, 0.993, 0.7195], ["O", "4c", 0.0447, 0.4928, 0.1776], ["O", "4c", 0.1135, 0.4931, 0.9359], ["O", "4c", 0.1568, 0.4947, 0.6751], ["O", "4c", 0.1696, 0.9937, 0.1654], ["O", "4c", 0.1956, 0.4951, 0.3889], ["O", "4c", 0.2376, 0.993, 0.8936]], "relaxed_in": "r²SCAN", "starting_structure": "a guess, made by putting other elements into another crystal's structure, and relaxing or resizing it with learned potentials"}, "values": {"net_doping_per_cm3": [1e+18, 1e+19, 1e+20, 1e+21], "seebeck_coefficient_microvolt_per_K": {"300 K": [-537, -340, -158, -47], "600 K": [-631, -433, -241, -88], "900 K": [-686, -488, -293, -121]}, "seebeck_coefficient_with_scattering_by_density_of_states_microvolt_per_K": {"300 K": [-485, -289, -111, -15], "600 K": [-572, -374, -183, -48], "900 K": [-626, -428, -234, -76]}, "seebeck_coefficient_by_axis_microvolt_per_K": {"best conducting": {"300 K": [-541, -345, -164, -56], "600 K": [-644, -446, -255, -101], "900 K": [-702, -504, -309, -133]}, "second": {"300 K": [-532, -336, -152, -29], "600 K": [-615, -417, -223, -61], "900 K": [-661, -463, -267, -89]}, "third": {"300 K": [-526, -329, -143, 0], "600 K": [-596, -398, -202, -24], "900 K": [-636, -438, -240, -58]}}, "conductivity_over_relaxation_time_1e18_per_ohm_m_s": {"300 K": [0.023, 0.23, 2.2, 16], "600 K": [0.02, 0.2, 1.9, 15], "900 K": [0.018, 0.18, 1.7, 14]}, "conductivity_over_relaxation_time_by_axis_1e18_per_ohm_m_s": {"best conducting": {"300 K": [0.04, 0.4, 3.9, 35], "600 K": [0.038, 0.38, 3.7, 34], "900 K": [0.036, 0.35, 3.5, 32]}, "second": {"300 K": [0.02, 0.2, 1.9, 11], "600 K": [0.016, 0.16, 1.5, 9.8], "900 K": [0.013, 0.13, 1.2, 8.5]}, "third": {"300 K": [0.0085, 0.084, 0.78, 2.8], "600 K": [0.0063, 0.063, 0.58, 2.5], "900 K": [0.0045, 0.045, 0.42, 2.2]}}, "fermi_level_above_the_conduction_band_bottom_eV": {"300 K": [-0.1, -0.03, 0.04, 0.21], "600 K": [-0.25, -0.13, 0.0, 0.2], "900 K": [-0.43, -0.25, -0.07, 0.18]}, "conductivity_mass_in_electron_masses": {"300 K": [1.2, 1.2, 1.3, 1.7], "600 K": [1.4, 1.4, 1.4, 1.8], "900 K": [1.6, 1.6, 1.6, 2.0]}, "seebeck_mass_in_electron_masses": {"300 K": [1.4, 1.4, 1.4, 1.6], "600 K": [1.5, 1.5, 1.5, 1.6], "900 K": [1.5, 1.5, 1.5, 1.5]}, "highest_power_factor_over_relaxation_time_1e10_W_per_m_K2_s": {"300 K": 5.5, "600 K": 14, "900 K": 22}, "doping_at_that_power_factor_per_cm3": {"300 K": 1e+20, "600 K": 4e+20, "900 K": 6e+20}, "seebeck_coefficient_at_that_power_factor_microvolt_per_K": {"300 K": -140, "600 K": -148, "900 K": -157}, "gap_of_these_bands_eV": 2.51}, "ground_state": {"method": "r²SCAN", "program": "dft", "energy_above_hull_meV_per_atom": 44, "magnetic_order": "none"}, "notes_on_the_results": {"notes": ["The bands have a gap of 2.51 eV, against a gap of 2.51 eV without spin–orbit coupling.", "Within 0.3 eV of their bottom, the conduction bands have minima at the zone-boundary point k = (1, 0, −0.5) (one valley) and at the zone-boundary point k = (1, 0, 0) (one valley, 0.19 eV higher). Here k is in the reciprocal axes of the conventional cell. Valleys with a barrier of under 15 meV between them count as one. Where two bands cross, the interpolation can make the crossing look like a valley.", "The sums count the calculated bands' states within 1.2 eV of the band edges, with BoltzTraP2's limit on the Fermi function's argument (fd._FD_XMAX) set to 60. For the second set, our script finds the mean squared velocity at each energy in bins of 0.005 meV, on up to eight randomly shifted k-meshes.", "BoltzTraP2 interpolated the bands from 1,745 k-points that symmetry leaves distinct, and misses further points near the edges by about 1 meV. The crystal's lattice planes lie up to 8.9 Å apart, so each k-point near a band edge was put on a line of 16 across the zone, at right angles to those planes. As a check, the sums were repeated with lines of half as many, and with a Fourier series that is smoother from one line to the next, each time with other random shifts. That changes the given tables of Seebeck coefficients and conductivities by 1% or less, with a coefficient's size taken as at least 86 μV/K and at most 500.", "The remaining notes are on the crystal's structure and ground state.", "The crystal lies 44 meV per atom above another structure of this formula, one built by analogy with a form of CaGe₂O₅, in space group Pbam."]}, "run_times": {"this_property": ["r²SCAN+SOC single point with band energies, 4 runs (24 atoms, 36 k-points): from 17 s (bands at 5 k-points) to 2.9 min (bands at 95 k-points) on 16 vCPUs, summing to 4.9 min.", "r²SCAN+SOC single point with band energies, 8 runs (24 atoms, 36 k-points): from 2.8 min (bands at 193 k-points) to 7.4 min (bands at 194 k-points) on 16 vCPUs (Intel Xeon), summing to 32 min.", "BoltzTraP2, band interpolation and Boltzmann transport, 3 runs (24 atoms, 32 bands): from 30 s (885 irreducible k-points) to 39 s (1,745 irreducible k-points) on 4 vCPUs (AMD EPYC), summing to 1.7 min.", "BoltzTraP2, band interpolation and search for valleys (24 atoms, 32 bands, 204 irreducible k-points): 4 s on 4 vCPUs (AMD EPYC).", "Together these used 10 vCPU-hours."]}}